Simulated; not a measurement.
{"formula": "CsErZnSe3", "space_group": "Cmcm", "property": "point defect", "of": {"defect": "Er on Zn's site"}, "method": {"name": "HSE06 supercell at one k-point, with the atoms held where r²SCAN+rVV10 left them after a search in PBEsol, and corrected for its size, with the 4f electrons of Er held in the core, as many as Er³⁺ has", "program": "VASP 6.6.1, with our DFT code for the band gap and the permittivities, and pydefect 0.10.1 for the correction", "known_error": "This sort of defect wasn't checked systematically, but donors' levels deeper than 0.1 eV were 0.3 eV from measured ones on average, and anion vacancies' 0.5 eV; any level at which the 4f shell of Er gains or loses an electron is missing, and so is any charge that needs one."}, "notes": ["Charges from +1 to −1 were calculated, in a supercell of 48 atoms whose images lie 10.0 Å apart. There, at one mean-value k-point, away from Γ, VASP relaxed ten defect structures with PBEsol, and then, with r²SCAN+rVV10, the best at each charge that the defect held. A relaxation stops, often at its first step in the second functional, once it is predicted to gain under 4 meV more in the first or 8 meV in the second, and that gain is counted. One that runs out of steps may have up to 50 meV left. The size correction (after Kumagai and Oba) uses a static permittivity of 6.7 to 12.3 by axis.", "Only the nearest neighbours are listed, so longer bonds may be left out.", "The remaining notes are on the crystal's structure and ground state.", "Er is calculated as trivalent, with its 4f electrons held in the core, so their moment and levels are left out. Its PAW file is pslibrary's, regenerated with an added f projector that was set by agreement with VASP.", "The gap in r²SCAN+rVV10 is usually too narrow, but the 4f levels that are left out, above all Pr's and Tb's, can really lie inside a wide gap, and make the real one narrower still."], "caution": "Some of these results are doubtful; see the notes after them.", "values": {"host_band_gap_eV": 3.05, "stable_charges": [1, 0], "further_charges_may_be_stable": true, "transition_levels": [{"charges": "+1/0", "above_valence_band_eV": 2.58, "below_conduction_band_eV": 0.47}]}, "structure": {"cell": {"a": 4.092, "b": 15.799, "c": 10.8}, "sites": [["Cs", "4c", 0, 0.2587, 0.25], ["Er", "4a", 0, 0, 0], ["Zn", "4c", 0, 0.5407, 0.25], ["Se", "4c", 0, 0.946, 0.25], ["Se", "8f", 0, 0.3817, 0.5564]], "relaxed_in": "r²SCAN+rVV10", "starting_structure": "a measured one from the Crystallography Open Database"}, "ground_state": {"method": "r²SCAN+rVV10", "program": "our DFT code", "energy_above_hull_meV_per_atom": 0, "magnetic_order_without_4f_moments": "none"}, "notes_on_the_results": {"notes": ["VASP then ran HSE06 on four of the defect's structures and on the perfect cell, with the atoms held. Those are the states that were stable in r²SCAN or might become so, and the hybrid hasn't tested any other charge. The valence-band top is the perfect cell's highest level, moved by r²SCAN's step from its k-point to the true top, and the gap of 3.0 eV is HSE06's by our DFT code. The 4f electrons of Er are held in the core, so any band edge, level or trapping that they would bring is left out.", "As the Fermi level rises through the gap, the defect's charge goes from +1 to 0. (+1/0) lies 2.58 eV above the valence-band top and 0.47 eV below the conduction-band bottom. No negative state was found to be stable in the gap (but no starting structure put a second electron into the first one's distortion).", "Counting from the valence-band top, the study from r²SCAN+rVV10's energies, in the same gap, has (+1/0) at 2.35 eV. That study's energy at a charge of 0 isn't plain r²SCAN's, whose self-interaction tends to spread a carrier. The trapped electron's energy is taken from its orbital, as calculated in the same structure without that carrier. Not all of that study's levels are settled.", "At a charge of +1, it has 4 Se at 2.63 to 2.66 Å, where Zn had 4 Se at 2.42 to 2.54 Å. At a charge of 0, with one unpaired electron and 45% of the atoms' spin on one Er, it has 4 Se at 2.68 Å, where Zn had 4 Se at 2.42 to 2.54 Å.", "With self-interaction taken out, the study in r²SCAN traps an electron 0.70 eV from the conduction-band bottom, at a charge of 0. Methods can differ by half an eV or more on such a carrier, even on one structure.", "HSE06 often makes so wide a gap too narrow, by a few tenths of an eV or, in the widest, by over 2 eV, so levels may lie further from one edge or both than is given, and one just inside the true gap may be missed."]}, "run_times": {"this_property": ["Our DFT code, r²SCAN single point, 2 runs (12 atoms): 16 s (48 k-points) and 25 s (120 k-points) on 4 vCPUs (Intel Xeon).", "Our DFT code, r²SCAN single point with band energies (12 atoms, 48 k-points, bands at 49 k-points): 9 s on 16 vCPUs (AMD EPYC).", "Our DFT code, r²SCAN single point with band energies (12 atoms, 48 k-points, bands at 8 k-points): 17 s on 4 vCPUs (Intel Xeon).", "Our DFT code, HSE06 single point with band energies (12 atoms, 48 k-points, bands at 1 k-point): 5.4 min on 16 vCPUs (Intel Xeon).", "Our DFT code, r²SCAN single point with band energies (12 atoms, 81 k-points, bands at 4 k-points): 59 s on 4 vCPUs (Intel Xeon).", "Our DFT code, r²SCAN DFPT Γ-point phonons, permittivity and Born charges with their ground state (12 atoms, 81 k-points, 768-point k-mesh for the field's response in a reduced basis): 32 min on 16 vCPUs (Intel Xeon).", "pydefect, finite-size charge corrections, 17 runs: 2 to 4 s each on 4 vCPUs (AMD EPYC), summing to 38 s.", "Its runs, timed or not, include those on the perfect crystal, and the semilocal search for the defect's structures."]}}